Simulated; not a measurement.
{"formula": "LaVF6", "space_group": "Fm-3m", "property": "orbital make-up of the electronic states", "method": {"name": "r²SCAN+U (U = 1 eV on V), with Löwdin's projections of the states", "program": "our DFT code", "known_error": "In our tests on eleven compounds of Cr to Ni, VASP's U, which acts on other orbitals than our DFT code's, gave the d states 1 to 9 points more of the valence edge, in one made the lowest empty state another band's, and moved the d states' centre up by up to 0.4 eV and the anion's p down by up to 0.6 in the five where those were compared, while another choice of orbitals often changes a share by 10 to 60% of itself."}, "notes": ["Our DFT code projects the states on free atoms' orbitals, made orthogonal by Löwdin's method, and our own script averages over energy, so counts and shares are approximate.", "A shell's centre is the mean energy of the middle 80% of its filled states, over all its element's atoms, and its marks are the means around their 10% and 90% points. Its count includes its share of the bonds, so a formally empty shell has one too.", "What a shell has below the lowest energy that is counted, as in the 2s bands of N, O and F, is left out, so its count can be short.", "Energies are from the valence-band top, and states are counted down to −12 eV. A shell may have gaps between its marks, so its centre is a mean and needn't be a level. Weight in a distant band can pull a mark far out, and the centre too.", "The U lowers the filled states of the shell that it acts on and raises the empty ones, so these figures depend on its size.", "The shares of the highest filled and the lowest empty state are means over any states that are degenerate with them. Those within 0.3 eV can differ, since a flatter band nearby can outweigh that state.", "The rest of the states lies in shells that aren't named, such as most elements' outer s, or in no orbital, as between the atoms. Most metals' empty p shells aren't projected on, so their neighbours' counts and shares take in part of that weight.", "The d shell of La is wide enough to take in part of the neighbours' states, so its weight in the filled states can be too high.", "The f shell of La is empty in the free atom, so its count is mixed in from other states, and its weight in the filled states depends much on the projection.", "The remaining notes are on the crystal's structure and ground state.", "In our tests on five chlorides and bromides, the gap in r²SCAN with a U was up to 1.5 eV too narrow. We have tested no fluoride, whose gap may be several eV too narrow.", "r²SCAN+U can choose the wrong magnetic order, or give one to a crystal that really has none."], "caution": "The crystal's structure or ground state is in some doubt; see the notes after the results.", "values": {"filled_shells": {"La 5d": {"electrons_per_atom": 0.8, "centre_eV": -5.17, "lower_mark_eV": -6.3, "upper_mark_eV": -3.9}, "La 4f": {"electrons_per_atom": 0.2, "centre_eV": -4.58, "lower_mark_eV": -5.4, "upper_mark_eV": -3.5}, "V 3d": {"electrons_per_atom": 2.9, "centre_eV": -2.31, "lower_mark_eV": -5.9, "upper_mark_eV": 0.0}, "F 2p": {"electrons_per_atom": 5.5, "centre_eV": -4.6, "lower_mark_eV": -5.9, "upper_mark_eV": -3.7}}, "shares_within_0.3_eV_of_the_valence_band_top_percent": {"V 3d": 80, "F 2p": 17, "La 5d": 1, "the rest": 1}, "shares_within_0.3_eV_of_the_conduction_band_bottom_percent": {"V 3d": 88, "F 2p": 9, "La 5d": 2, "La 4f": 1, "the rest": 1}, "shares_of_the_highest_filled_state_percent": {"V 3d": 79, "F 2p": 19, "the rest": 1}, "shares_of_the_lowest_empty_state_percent": {"V 3d": 88, "La 5d": 6, "F 2p": 6, "the rest": 1}, "other_spins_edge_below_the_valence_band_top_eV": 3.49, "other_spins_edge_above_the_conduction_band_bottom_eV": 1.2, "top_and_bottom_have_opposite_spins": false}, "structure": {"cell": {"a": 8.547}, "sites": [["La", "4a", 0, 0, 0], ["V", "4b", 0.5, 0.5, 0.5], ["F", "24e", 0.2728, 0, 0]], "relaxed_in": "r²SCAN+U (U = 1 eV on V)", "starting_structure": "a calculated one from the Alexandria database"}, "ground_state": {"method": "r²SCAN+U", "program": "our DFT code", "energy_above_hull_meV_per_atom": 93, "magnetic_order": "ferromagnetic", "kind_of_order_is_decided_in_this_method": false}, "notes_on_the_results": {"notes": ["The remaining notes are on the crystal's structure and ground state.", "The magnetic order is undecided, since the lowest states are too close to rank with confidence.", "The gap depends on the order: in r²SCAN+U and on the same k-points, another state, with opposed spins and no net moment, has a gap that is 0.09 eV wider.", "The electrons with a U may settle in several states, and this is the lowest that a search found in this cell."]}, "run_times": {"this_property": ["Our DFT code, r²SCAN+U single point with density of states (8 atoms, 5×5×5 k-mesh, 11×11×11 k-mesh for the density of states, spin-polarised): 17 s on 16 vCPUs (AMD EPYC)."]}}